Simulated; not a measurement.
{"formula": "TiCu4Ag", "space_group": "F-43m", "property": "relaxed structure and formation energy", "method": {"name": "r²SCAN", "program": "dft", "known_error": "On alloys and other crystals with few anions or none in our tests, it missed measured formation enthalpies by 0.05 eV per atom and volumes by 1.5% on average. Its competing phases and elements may have used any of our builds. Put on one zero, their energies agreed within 0.13 meV per atom in nine of ten, but about one magnetic run in fifty ended in another state."}, "notes": ["A learned potential took the relaxation's first steps, and DFT finished it. No distortion of lower symmetry was looked for, except any that an order of spins or orbitals brings, so the crystal may be unstable against one.", "The hull is built from a list of measured and predicted phases of these elements, in the same method. Most of those were relaxed by a learned potential and then loosely by DFT, which in a few left the potential's cell as it was.", "In our tests the cohesive energies of 22 transition metals missed by 0.4 eV per atom on average, and a compound carries its elements' errors in proportion.", "The states at the Fermi level are averaged over about 0.1 eV.", "The formation energy is relative to ω-Ti (lower in r²SCAN than its usual form), fcc Cu and fcc Ag.", "Our list of phases has no other structure of this formula, so none was compared."], "structure": {"cell": {"a": 6.81}, "sites": [["Ti", "4a", 0, 0, 0], ["Cu", "16e", 0.625, 0.625, 0.625], ["Ag", "4c", 0.25, 0.25, 0.25]], "relaxed_in": "r²SCAN", "before_relaxation": {"source": "a calculated one from the Alexandria database", "space_group": "F-43m", "cell": {"a": 6.892}, "sites": [["Ti", "4a", 0, 0, 0], ["Cu", "16e", 0.625, 0.625, 0.625], ["Ag", "4c", 0.25, 0.25, 0.25]]}}, "values": {"formation_energy_eV_per_atom": -0.034, "energy_above_hull_meV_per_atom": 42, "cohesive_energy_eV_per_atom": 3.89, "band_gap_eV": 0.0, "states_at_fermi_level_per_eV_per_atom": 0.82, "unenhanced_sommerfeld_coefficient_mJ_per_K2_per_mol_of_atoms": 1.94, "density_g_per_cm3": 8.62, "volume_Å3_per_atom": 13.16, "magnetic_order": "none", "dimensions_of_bonding": 3, "is_polar": false, "nearest_neighbours_Å": {"Cu–Cu": 2.41, "Cu–Ag": 2.82, "Ti–Cu": 2.82}, "neighbours": {"Ti": "12 Cu at 2.82 Å and 4 Ag at 2.95 Å", "Cu": "6 Cu at 2.41 Å, 3 Ag at 2.82 Å and 3 Ti at 2.82 Å [icosahedron]", "Ag": "12 Cu at 2.82 Å and 4 Ti at 2.95 Å"}, "lowest_mixture_of_other_formulas": [{"formula": "TiCu4", "space_group": "Pnma", "share_of_atoms": 0.833, "formation_energy_eV_per_atom": -0.091, "structure_is_from": "the Materials Project"}, {"formula": "Ag", "share_of_atoms": 0.167}], "energy_above_that_mixture_meV_per_atom": 42}, "notes_on_the_results": {"notes": ["The relaxed crystal is itself among the listed phases, one built by analogy with a form of ZrCu₄Ag.", "No lower state came from starting with parallel or opposed spins."]}, "run_times": {"relaxation_and_ground_state": ["The learned potential PET-MAD, first guess at the structure, which DFT may not use (6 atoms): 10 s on 4 vCPUs (Intel Xeon).", "r²SCAN single point, 9 runs: from 7 s (6 atoms, 432 k-points, light settings) to 67 s (12 atoms, 256 k-points, spin-polarised, light settings) on 4 vCPUs (Intel Xeon), summing to 3.2 min.", "r²SCAN relaxation (6 atoms, 8×8×8 k-mesh, 5 steps): 12 s on 4 vCPUs (Intel Xeon).", "r²SCAN single point with band energies (6 atoms, 8×8×8 k-mesh, bands at 108 k-points): 23 s on 4 vCPUs (Intel Xeon).", "Together these used 16 vCPU-minutes."]}}